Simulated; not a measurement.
{"formula": "Ni5Sb2", "space_group": "C2/m", "property": "electric field gradients and quadrupole couplings", "method": {"name": "r²SCAN", "program": "our DFT code", "known_error": "In our tests on 74 crystals, 83 quadrupole couplings of various elements lay typically 10% from the measured ones, and within 25% four times in five, though small ones can be far off."}, "notes": ["The gradients are for atoms at rest. Vzz is the tensor's principal value of largest size. A coupling is the size of eQVzz/h, for the isotope's tabulated quadrupole moment Q (Stone, IAEA, INDC(NDS)-0833, 2021). A site's number counts its element's sites in the structure's order.", "Spin–orbit coupling is left out, which can move the gradients at and beside Sb. In our tests it moved some heavy elements' by next to nothing, and Bi's in Bi₂Se₃ by over half.", "The gradient at Ni1, Ni2, Ni3 and Ni4 is less sure than the known error says. In our repeats of gradients over 0.3 × 10²¹ V/m² that passed our other checks, our DFT code's and VASP's sizes differed by over a quarter at 17 of 48 sites of Ni and 12 of 44 of Ir, against 4% of all others.", "The remaining notes are on the crystal's structure and ground state.", "A measured crystal that otherwise matches it is reported with a distortion to a lower symmetry, which the calculated one lacks."], "caution": "Some of these results are doubtful; see the notes after them.", "structure": {"cell": {"a": 12.844, "b": 5.397, "c": 6.078, "beta": 117.94}, "sites": [["Ni", "4g", 0, 0.249, 0], ["Ni", "4i", 0.1036, 0, 0.4039], ["Ni", "4i", 0.3735, 0, 0.1519], ["Ni", "8j", 0.23, 0.2492, 0.2566], ["Sb", "4i", 0.1261, 0, 0.8487], ["Sb", "4i", 0.3955, 0, 0.599]], "relaxed_in": "r²SCAN", "starting_structure": "a measured one from the Crystallography Open Database"}, "values": {"sites": {"Ni1": {"Vzz_1e21_V_per_m2": 2.3, "asymmetry": 0.65, "isotope": "61Ni", "quadrupole_coupling_size_MHz": 9.02, "highest_NQR_line_MHz": 4.82}, "Ni2": {"Vzz_1e21_V_per_m2": -1.15, "asymmetry": 0.61, "isotope": "61Ni", "quadrupole_coupling_size_MHz": 4.5, "highest_NQR_line_MHz": 2.39}, "Ni3": {"Vzz_1e21_V_per_m2": -2.92, "asymmetry": 0.49, "isotope": "61Ni", "quadrupole_coupling_size_MHz": 11.4, "highest_NQR_line_MHz": 5.94}, "Ni4": {"Vzz_1e21_V_per_m2": -0.88, "asymmetry": 0.53, "isotope": "61Ni", "quadrupole_coupling_size_MHz": 3.46, "highest_NQR_line_MHz": 1.81}, "Sb1": {"Vzz_1e21_V_per_m2": -4.51, "asymmetry": 0.62, "Vzz_axis": "at 51° to its shortest bond (to Ni)", "isotope": "121Sb", "quadrupole_coupling_size_MHz": 59.3, "highest_NQR_line_MHz": 16.7}, "Sb2": {"Vzz_1e21_V_per_m2": -6.81, "asymmetry": 0.35, "Vzz_axis": "at 32° to its shortest bond (to Ni)", "isotope": "121Sb", "quadrupole_coupling_size_MHz": 89.5, "highest_NQR_line_MHz": 26.2}}}, "ground_state": {"method": "r²SCAN", "program": "our DFT code", "energy_above_hull_meV_per_atom": 21, "magnetic_order": "none"}, "notes_on_the_results": {"notes": ["By Löwdin's projections, Sb1's p orbital along the axis of Vzz holds 1.25 electrons, and the two across it 1.22 each on average; Sb2's p orbital along the axis of Vzz holds 1.27 electrons, and the two across it 1.21 each on average. These counts move charge from anions to cations, so they compare only between sites with like neighbours, and to about 0.03 electron. In our tests an imbalance of under 0.2 electron followed the gradient poorly.", "At Ni1, Ni2, Ni3 and Ni4, a coarser mesh of k-points may change the gradient by up to a quarter, or by 0.04 × 10²¹ V/m² where it is small.", "The remaining notes are on the crystal's structure and ground state.", "The crystal's relaxation began in space group C2 with 14 atoms in the primitive cell, and ended within 0.03 Å of the higher symmetry of space group C2/m.", "Learned potentials relaxed some other structures of this formula and put them higher, and DFT didn't calculate them, so one may still be lower."]}, "run_times": {"this_property": ["Our DFT code, r²SCAN single point with electric field gradients, 2 runs (14 atoms): 30 s (560 k-points) and 51 s (1,024 k-points) on 16 vCPUs (AMD EPYC).", "Our DFT code, r²SCAN single point (14 atoms, 560 k-points): 40 s on 16 vCPUs (AMD EPYC).", "Together these used 32 vCPU-minutes."]}}